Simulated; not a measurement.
{"formula": "Sb(SH)S", "space_group": "Pnma", "property": "band gap", "method": {"name": "HSE06, without phonons or spin–orbit coupling, but for the values that name the coupling", "program": "dft", "known_error": "In our tests on 150 semiconductors to which it gave 1 to 4 eV, HSE06 missed the measured gap by 0.3 eV on average, and was up to about 1 eV too narrow in ionic ones."}, "notes": ["HSE06's band edges were sought on its k-mesh, at points where the ground state's bands lie at or near their edges, and where its own levels pointed to a narrower gap. So a place that symmetry doesn't fix is usually taken from those bands, and is only rough.", "The change that spin–orbit coupling makes to the gap is from HSE06 made self-consistent with it.", "In our tests on 16 gaps under 4 eV, HSE06 with the coupling was 0.2 eV narrower than measured on average, and it can be 1 eV narrower in an ionic crystal.", "Coordinates of k are in the reciprocal axes of the conventional cell."], "caution": "The crystal's structure or ground state is in some doubt; see the notes after the results.", "values": {"band_gap_eV": 2.41, "gap_type": "indirect", "valence_top_at": "near k = (0, 0.24, 0)", "conduction_bottom_at": "near k = (0.24, 0, 0.4)", "least_direct_gap_eV": 2.72, "least_direct_gap_at": "near k = (0.35, 0.21, 0)", "band_gap_with_spin_orbit_eV": 2.36, "least_direct_gap_with_spin_orbit_eV": 2.69}, "structure": {"cell": {"a": 8.409, "b": 3.913, "c": 9.829}, "sites": [["Sb", "4c", 0.1028, 0.25, 0.1463], ["H", "4c", 0.4063, 0.25, 0.8984], ["S", "4c", 0.0278, 0.25, 0.6917], ["S", "4c", 0.3361, 0.25, 0.4558]], "relaxed_in": "r²SCAN+rVV10", "starting_structure": "a calculated one from the Alexandria database"}, "ground_state": {"method": "r²SCAN+rVV10", "program": "dft", "energy_above_hull_meV_per_atom": 0, "band_gap_eV": 1.98, "band_gap_with_spin_orbit_eV": 1.93, "magnetic_order": "none"}, "notes_on_the_results": {"notes": ["The remaining notes are on the crystal's structure and ground state.", "The crystal's relaxation moved far from the starting structure."]}, "run_times": {"this_property": ["HSE06 single point with band energies, 2 runs (16 atoms): 14 s (12 k-points, bands at 3 k-points) and 26 s (32 k-points, bands at 5 k-points) on 16 vCPUs (AMD EPYC).", "HSE06+SOC single point with band energies (16 atoms, 12 k-points, bands at 3 k-points): 91 s on 16 vCPUs (AMD EPYC).", "Together these used 35 vCPU-minutes."]}}